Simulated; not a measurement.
{"material": "amorphous SiO₂/largely crystalline HfO₂ with an oxide layer of 50% Eu and 50% La", "family": "dipole layers between amorphous silica and largely crystalline hafnia", "design": {"dopant": "La", "codopant": "Eu", "share": 50}, "added_cations_1e14_per_cm2": {"Eu": 3.63, "La": 3.63}, "method": "Learned potentials made this structure. NEP89 quenched the two films, and PET-MAD relaxed them, and then, with every mass set to 25 u, melted the middle of the stack at 5000 K, held it at 3200 K for 4.5 ps, cooled it to 1400 K in 9 ps and then to 100 K, and relaxed it. r²SCAN in VASP at 420 eV (PAW, Γ point, dipole correction) then relaxed it for up to 12 steps, towards 0.12 eV/Å. Atoms tagged 0 stayed where the potentials put them, and those tagged 2 moved as one body. A threshold shift is the vacuum step of a blank, which is the same stack with a layer of HfO₂, less this stack's. The learned potential is poor for open 4f shells, so it melted Y in place of Eu, and only the DFT relaxation tells the two apart. There Eu is trivalent, with its 4f electrons held in the core, so their levels are left out of the gap. Our DFT code has no PAW file of Eu, Gd or Yb with 4f in the core, so VASP calculated these cells. The undoped ones are our DFT code's.", "check_against_measurements": "This method missed its check: for six elements, differences between mean shifts were 0.32 V off, where 0.25 was allowed and predicting no change gives 0.44. That supports a large change's direction, and not its size. The other quantities are unchecked. No measured shift was compared for Eu.", "limits": "There is no silicon channel, gate metal or fixed charge, and the layer was put at the interface by hand. The potentials have no explicit long-range electrostatics. PET-MAD's energies favour large dipoles more than r²SCAN's do, so it probably exaggerates differences between layers. The slab's free faces can set its gap. The melt's height is fixed by an assumed volume for each oxide, which the added thickness mostly repeats.", "note": "This is one small glass. Its step scatters from glass to glass by 0.6 to 1.2 V, depending on the layer, so only the mean of many is a prediction. A state's shares are of its weight inside VASP's PAW spheres, and another division would give other shares.", "zero_of_the_shifts": "The blank only adds HfO₂ to HfO₂, which should shift nothing, yet its vacuum step lies 0.26 ± 0.05 V from that of the stack with no layer, for an unknown cause. So the zero of these shifts is unsure by about that much, and those from the blank were mostly more negative than the measured ones.", "threshold_shift_of_all_cells_V": {"mean": -0.536, "standard_error": 0.068, "cells": 127, "mean_from_the_stack_with_no_layer": -0.275}, "r2SCAN": {"vacuum_step_hafnia_less_silica_eV": -1.004, "slab_gap_eV": 3.942, "highest_filled_state_shares": {"O": 0.89, "Si": 0.0, "Hf": 0.02, "Eu": 0.06, "La": 0.02}, "lowest_empty_state_shares": {"O": 0.05, "Si": 0.0, "Hf": 0.04, "Eu": 0.02, "La": 0.89}, "threshold_shift_V": -0.999, "largest_force_left_eV_per_angstrom": 0.267, "dopants": {"Eu": {"effective_coordination_number": 5.48, "oxygen_bond_angstrom": 2.313, "share_of_its_oxygens_on_Si": 0.06, "share_of_its_oxygens_on_Hf": 0.83}, "La": {"effective_coordination_number": 5.2, "oxygen_bond_angstrom": 2.458, "share_of_its_oxygens_on_Si": 0.44, "share_of_its_oxygens_on_Hf": 0.56}}, "Si_O_Si_bridges": 43, "oxygens_on_one_Si": 10, "O_O_bonds": 0}, "structure_from_the_learned_potentials": {"cell_angstrom": [10.5, 10.5, 30.0], "elements": "O O Si O Si Si Si O O O O Si O O O O O O O Si O Si O Si O Si Si O O Si O Si O O O O O Si O O Si O Si Si O O Si O O O O Si Si O O O Si O Si O O O O O O O O Si O Si Si O Hf O O Hf O Hf O O Hf O Hf O O O O O Hf Hf O O Hf O O O O Hf O O Hf O O O O O O O Hf Hf O O O O Hf O Hf O Hf Hf O O Hf Hf Hf O O Hf O O Hf O Hf O O O O Hf O Hf O O O O Eu La O La Eu O Eu O O O Eu O La O La O O O O O", "tags": "01110001101101101001010101101101101111000100010111111011000110001001110122111111122221211221121121211211112212212122222112221121222221112211212111111111111111111111", "positions_angstrom": [[1.367, 3.552, 9.178], [1.861, 5.095, 11.127], [6.781, 5.024, 9.655], [5.318, 6.745, 12.887], [2.68, 0.043, 7.383], [1.785, 3.06, 7.682], [7.221, 2.867, 6.067], [5.265, 9.667, 14.354], [8.958, 9.24, 11.123], [1.906, 1.447, 7.615], [6.471, 8.593, 11.355], [5.402, 7.374, 11.352], [5.672, 4.278, 8.77], [4.101, 6.423, 17.17], [0.014, 6.518, 15.77], [3.459, 10.0, 8.729], [0.559, 0.694, 14.231], [0.466, 3.497, 6.757], [2.461, 7.602, 8.709], [6.63, 10.329, 15.078], [6.526, 1.433, 5.666], [1.077, 7.083, 14.692], [8.234, 2.994, 7.419], [7.469, 9.721, 10.76], [9.153, 5.465, 6.689], [6.699, 6.171, 13.625], [7.006, 1.789, 12.671], [6.089, 9.77, 6.9], [7.202, 0.62, 11.559], [3.89, 0.094, 14.03], [8.081, 5.749, 9.008], [0.002, 8.841, 10.956], [1.05, 2.625, 11.766], [5.876, 3.805, 6.28], [8.107, 9.686, 15.374], [0.168, 7.226, 11.173], [5.922, 6.123, 10.48], [1.904, 3.474, 10.728], [10.291, 7.312, 8.002], [7.688, 7.738, 7.477], [4.943, 3.433, 7.59], [6.87, 1.2, 14.201], [8.811, 6.591, 7.81], [9.366, 3.856, 6.537], [3.839, 0.305, 6.235], [3.983, 8.032, 10.835], [5.399, 0.698, 6.632], [3.474, 2.945, 10.838], [9.918, 4.744, 11.921], [7.654, 5.504, 12.538], [0.308, 8.514, 14.366], [0.633, 5.838, 11.834], [8.378, 4.232, 11.906], [5.242, 8.067, 8.69], [7.575, 3.918, 10.552], [5.058, 3.332, 16.368], [3.756, 8.474, 9.261], [8.5, 3.417, 5.147], [6.584, 8.789, 8.067], [3.948, 0.911, 12.639], [1.116, 6.101, 13.39], [1.533, 9.385, 7.086], [3.312, 3.668, 7.38], [7.314, 9.8, 9.116], [5.716, 2.709, 12.326], [0.505, 9.265, 9.479], [5.182, 1.82, 7.822], [1.072, 9.831, 13.643], [8.301, 2.822, 12.746], [4.079, 2.524, 12.299], [1.046, 8.33, 8.265], [0.868, 9.619, 12.057], [8.329, 9.751, 23.318], [4.831, 0.687, 24.846], [10.426, 4.362, 18.777], [2.795, 7.639, 20.713], [6.28, 7.315, 18.761], [3.388, 2.293, 16.897], [7.038, 4.63, 18.815], [5.635, 2.275, 19.511], [1.802, 0.208, 19.162], [10.077, 5.619, 23.037], [1.325, 4.5, 23.322], [3.079, 0.363, 23.034], [3.078, 5.61, 23.028], [8.209, 7.267, 20.569], [10.079, 0.368, 23.026], [7.475, 7.412, 14.251], [7.918, 10.264, 17.756], [6.579, 7.086, 24.419], [1.327, 0.685, 24.847], [2.565, 8.719, 18.992], [8.798, 7.656, 15.666], [1.324, 3.127, 24.796], [8.23, 1.68, 17.495], [1.262, 4.321, 21.283], [4.824, 3.129, 24.8], [9.745, 0.972, 20.911], [3.077, 3.085, 22.84], [2.149, 3.688, 15.987], [9.971, 8.417, 20.529], [8.326, 5.939, 24.853], [6.138, 10.348, 16.64], [9.881, 10.162, 19.136], [3.15, 1.072, 20.359], [1.056, 9.756, 21.094], [10.078, 8.342, 22.84], [6.578, 8.34, 22.836], [6.845, 3.448, 20.597], [10.079, 7.089, 24.425], [4.828, 5.937, 24.842], [4.961, 4.284, 21.089], [10.079, 3.092, 22.839], [10.083, 6.852, 19.041], [3.079, 7.084, 24.415], [3.078, 8.336, 22.831], [10.08, 1.835, 24.42], [6.58, 0.368, 23.029], [6.579, 1.833, 24.424], [6.4, 8.27, 20.657], [6.664, 9.869, 19.252], [8.33, 0.685, 24.846], [1.328, 9.75, 23.318], [3.079, 1.834, 24.424], [10.272, 5.315, 20.555], [8.531, 9.752, 21.273], [8.328, 8.381, 24.792], [4.964, 0.507, 19.638], [4.828, 8.378, 24.79], [8.33, 3.127, 24.794], [4.828, 4.496, 23.321], [6.579, 5.615, 23.03], [8.329, 4.502, 23.324], [4.95, 9.693, 21.194], [4.764, 7.106, 20.774], [8.472, 4.602, 21.191], [1.33, 8.379, 24.791], [4.83, 9.75, 23.318], [0.888, 7.037, 21.138], [8.058, 6.468, 18.522], [1.33, 5.938, 24.848], [2.719, 5.975, 19.627], [6.573, 3.088, 22.843], [9.503, 3.375, 15.784], [10.26, 2.49, 17.658], [4.023, 8.658, 16.833], [3.82, 0.311, 18.015], [4.0, 4.995, 14.974], [2.954, 3.23, 20.562], [6.309, 5.034, 14.69], [4.835, 5.557, 19.046], [8.053, 5.961, 16.582], [0.689, 1.844, 19.901], [3.212, 3.65, 18.446], [7.358, 3.759, 16.356], [2.495, 7.138, 15.412], [0.657, 2.926, 14.014], [8.53, 8.319, 17.522], [1.633, 5.589, 17.621], [2.664, 9.515, 13.949], [1.524, 1.227, 17.434], [8.183, 1.968, 20.532], [3.348, 3.409, 13.424], [3.638, 0.98, 15.326]]}, "structure_after_r2SCAN": {"cell_angstrom": [10.5, 10.5, 30.0], "elements": "O O Si O Si Si Si O O O O Si O O O O O O O Si O Si O Si O Si Si O O Si O Si O O O O O Si O O Si O Si Si O O Si O O O O Si Si O O O Si O Si O O O O O O O O Si O Si Si O Hf O O Hf O Hf O O Hf O Hf O O O O O Hf Hf O O Hf O O O O Hf O O Hf O O O O O O O Hf Hf O O O O Hf O Hf O Hf Hf O O Hf Hf Hf O O Hf O O Hf O Hf O O O O Hf O Hf O O O O Eu La O La Eu O Eu O O O Eu O La O La O O O O O", "tags": "01110001101101101001010101101101101111000100010111111011000110001001110122111111122221211221121121211211112212212122222112221121222221112211212111111111111111111111", "positions_angstrom": [[1.367, 3.552, 9.178], [1.72, 5.181, 11.126], [6.758, 5.055, 9.656], [5.186, 6.784, 12.86], [2.68, 0.043, 7.383], [1.785, 3.06, 7.682], [7.221, 2.867, 6.067], [5.019, 9.825, 14.437], [8.935, 9.334, 11.129], [1.906, 1.447, 7.615], [6.45, 8.616, 11.358], [5.369, 7.412, 11.349], [5.672, 4.278, 8.77], [3.722, 6.736, 17.269], [-0.303, 6.704, 15.793], [3.459, 10.0, 8.729], [0.304, 0.789, 14.21], [0.466, 3.497, 6.757], [2.461, 7.602, 8.709], [6.418, 10.456, 15.125], [6.526, 1.433, 5.666], [0.783, 7.205, 14.698], [8.234, 2.994, 7.419], [7.434, 9.763, 10.771], [9.153, 5.465, 6.689], [6.497, 6.194, 13.688], [6.896, 1.825, 12.674], [6.089, 9.77, 6.9], [7.121, 0.649, 11.572], [3.675, 0.282, 14.109], [8.081, 5.749, 9.008], [-0.031, 8.914, 10.96], [0.932, 2.757, 11.822], [5.876, 3.805, 6.28], [7.865, 9.762, 15.325], [0.076, 7.3, 11.205], [5.916, 6.167, 10.473], [1.81, 3.551, 10.761], [10.291, 7.312, 8.002], [7.688, 7.738, 7.477], [4.943, 3.433, 7.59], [6.672, 1.296, 14.206], [8.811, 6.591, 7.81], [9.366, 3.856, 6.537], [3.839, 0.305, 6.235], [3.958, 8.07, 10.83], [5.399, 0.698, 6.632], [3.38, 3.043, 10.862], [9.769, 4.837, 11.956], [7.476, 5.437, 12.685], [0.092, 8.629, 14.273], [0.504, 5.904, 11.869], [8.259, 4.26, 11.958], [5.242, 8.067, 8.69], [7.519, 3.958, 10.576], [4.669, 3.568, 16.542], [3.756, 8.474, 9.261], [8.5, 3.417, 5.147], [6.584, 8.789, 8.067], [3.774, 1.071, 12.711], [0.913, 6.152, 13.448], [1.533, 9.385, 7.086], [3.312, 3.668, 7.38], [7.314, 9.8, 9.116], [5.64, 2.757, 12.267], [0.505, 9.265, 9.479], [5.182, 1.82, 7.822], [0.89, 9.95, 13.63], [8.219, 2.831, 12.763], [4.002, 2.66, 12.324], [1.046, 8.33, 8.265], [0.845, 9.724, 12.03], [7.935, 10.067, 23.421], [4.437, 1.002, 24.948], [10.004, 4.667, 18.89], [2.408, 7.865, 20.844], [5.951, 7.595, 18.891], [3.013, 2.504, 16.944], [6.706, 4.888, 18.952], [5.188, 2.584, 19.678], [1.423, 0.433, 19.28], [9.682, 5.935, 23.14], [0.93, 4.816, 23.425], [2.685, 0.679, 23.136], [2.683, 5.926, 23.13], [7.834, 7.579, 20.696], [9.685, 0.684, 23.128], [7.282, 7.446, 14.276], [7.604, 10.476, 17.941], [6.185, 7.402, 24.522], [0.933, 1.001, 24.949], [2.188, 8.981, 19.172], [8.474, 7.806, 15.762], [0.93, 3.443, 24.899], [7.856, 1.889, 17.626], [0.863, 4.622, 21.404], [4.43, 3.444, 24.903], [9.37, 1.252, 21.03], [2.682, 3.4, 22.943], [1.822, 3.839, 15.937], [9.593, 8.699, 20.677], [7.932, 6.254, 24.955], [5.926, 10.491, 16.687], [9.486, 10.406, 19.238], [2.769, 1.291, 20.427], [0.625, 10.088, 21.217], [9.683, 8.657, 22.942], [6.184, 8.656, 22.938], [6.472, 3.725, 20.727], [9.684, 7.405, 24.527], [4.434, 6.253, 24.944], [4.6, 4.597, 21.227], [9.685, 3.408, 22.941], [9.72, 7.152, 19.186], [2.685, 7.399, 24.518], [2.684, 8.652, 22.934], [9.685, 2.151, 24.523], [6.186, 0.683, 23.131], [6.185, 2.149, 24.526], [6.023, 8.568, 20.774], [6.292, 10.154, 19.366], [7.935, 1.001, 24.949], [0.934, 10.066, 23.42], [2.684, 2.149, 24.527], [9.884, 5.6, 20.676], [8.15, 10.061, 21.388], [7.933, 8.696, 24.895], [4.594, 0.785, 19.732], [4.433, 8.694, 24.892], [7.936, 3.443, 24.897], [4.433, 4.811, 23.424], [6.185, 5.93, 23.133], [7.934, 4.818, 23.427], [4.602, 10.007, 21.306], [4.388, 7.418, 20.872], [8.073, 4.905, 21.31], [0.936, 8.695, 24.893], [4.435, 10.065, 23.42], [0.502, 7.329, 21.279], [7.721, 6.749, 18.653], [0.936, 6.254, 24.95], [2.333, 6.215, 19.747], [6.179, 3.404, 22.946], [9.178, 3.534, 15.809], [9.912, 2.724, 17.766], [3.715, 8.935, 16.854], [3.524, 0.546, 18.08], [3.67, 5.176, 14.995], [2.573, 3.497, 20.639], [5.999, 5.151, 14.793], [4.506, 5.831, 19.136], [7.71, 6.191, 16.729], [0.317, 2.087, 19.995], [2.684, 3.887, 18.447], [7.001, 3.956, 16.53], [2.19, 7.281, 15.434], [0.274, 3.019, 14.069], [8.18, 8.549, 17.602], [1.295, 5.819, 17.716], [2.462, 9.69, 14.053], [1.182, 1.397, 17.527], [7.817, 2.261, 20.631], [3.342, 3.617, 13.421], [3.397, 1.188, 15.394]]}, "run_times": ["melt and quench of 2 cells with the learned potential PET-MAD, 64 runs (164 atoms): 2,066 to 4,894 s each on 4 vCPUs (AMD EPYC, Intel Xeon).", "r²SCAN relaxation in VASP, 127 runs (164 atoms): 2,316 to 6,812 s each on 16 vCPUs (AMD EPYC, Intel Xeon).", "HSE06 single point in VASP, 4 runs (164 atoms): 1,960 to 2,099 s each on 16 vCPUs (AMD EPYC)."]}